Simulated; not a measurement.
{"formula": "Na3POS3", "space_group": "Cmc2_1", "property": "refractive index and optical absorption", "method": {"name": "r²SCAN by independent particles, moved to HSE06's gap, without excitons, local fields, phonons or spin–orbit coupling", "program": "dft", "known_error": "In our tests on 54 crystals with direct gaps over 1.2 eV, it missed the refractive index measured below the gap by 3% on average, while Abbe numbers were about a quarter too high, and absorption near the edge was often only half the measured."}, "notes": ["Local fields, which are strong in a molecule or a molecular ion, would lower the index most along its bonds, and can halve the birefringence.", "The remaining notes are on the crystal's structure and ground state.", "The gap in r²SCAN is typically 20 to 30% too narrow, by our tests."], "structure": {"cell": {"a": 9.51, "b": 11.568, "c": 5.89}, "sites": [["Na", "4a", 0, 0.1293, 0], ["Na", "8b", 0.202, 0.3825, 0.0459], ["P", "4a", 0, 0.2942, 0.4355], ["O", "4a", 0, 0.3033, 0.1765], ["S", "4a", 0, 0.1199, 0.5208], ["S", "8b", 0.1792, 0.3674, 0.5626]], "relaxed_in": "r²SCAN", "starting_structure": "a measured one from the Crystallography Open Database"}, "values": {"refractive_index_at_long_wavelengths": 1.88, "electronic_permittivity": 3.55, "refractive_index_at_589_nm": 1.93, "refractive_index_at_589_nm_by_polarisation": {"along a": 2.0, "along b": 1.98, "along c": 1.82}, "birefringence_at_long_wavelengths": 0.154, "birefringence_at_589_nm": 0.177, "abbe_number": 25, "onset_of_direct_absorption_at_1_per_μm_eV": 4.33, "onset_above_band_gap_eV": 0.25, "onset_of_direct_absorption_at_10_per_μm_eV": 4.74, "direct_absorption_at_589_nm_per_μm": 0, "efficiency_of_an_ideal_solar_cell_0.5_μm_thick_by_direct_absorption_percent": 0.0}, "ground_state": {"method": "r²SCAN", "program": "dft", "energy_above_hull_meV_per_atom": 0, "magnetic_order": "none"}, "notes_on_the_results": {"notes": ["Every transition is moved up by 0.66 eV, which makes the least direct gap 4.08 eV, as in HSE06. That is also its band gap.", "The transition across r²SCAN's least direct gap, at Γ, is forbidden or nearly so: its Kane energy 2|p|²/m is under 0.01 eV. The first transition at that point whose mean Kane energy is 1 eV or more lies 0.40 eV higher.", "Some polarisation reaches 1 per μm at 4.30 eV, and at 4.53 eV all of them do, a spread of 0.23 eV. By axis, it is first reached at 4.30 eV along a, 4.46 eV along b and 4.53 eV along c.", "Up to 11 eV, the mean ε₂, smoothed, has peaks of 1.4 at 5.0 eV, 6.4 at 7.0 eV and 5.8 at 9.4 eV.", "The onsets share the error of HSE06's gap. In our tests on crystals other than halides to which it gave 4 to 6 eV, HSE06 missed 14 measured band gaps by 0.4 eV on average, nearly always too narrow, and 28 edges of absorption by as much, either way."]}, "run_times": {"this_property": ["HSE06 single point with band energies (16 atoms, 16 k-points, bands at 1 k-point): 19 s on 16 vCPUs (AMD EPYC).", "r²SCAN single point with independent-particle optics, 2 runs (16 atoms, 54 k-points): 20 s (1 k-point for the optics, 30 empty bands) and 4.4 min (63 empty bands) on 4 vCPUs (AMD EPYC).", "Together these used 24 vCPU-minutes."]}}